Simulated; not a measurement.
{"formula": "SrCN2", "space_group": "R-3m", "property": "point defect", "of": {"defect": "interstitial Cu"}, "method": {"name": "HSE06 supercell at one k-point, with the atoms held where r²SCAN left them after a search in PBEsol, and corrected for its size", "program": "VASP 6.6.1, with our DFT code for the band gap and the permittivities, and pydefect 0.10.1 for the correction", "known_error": "This sort of defect wasn't checked systematically, but donors' levels deeper than 0.1 eV were 0.3 eV from measured ones on average, and anion vacancies' 0.5 eV."}, "notes": ["Charges from +3 to −1 were calculated, in a supercell of 48 atoms whose images lie 9.7 Å apart. There, at one mean-value k-point, away from Γ, VASP relaxed 14 defect structures with PBEsol, and then, with r²SCAN, the best at each charge that the defect held. A relaxation stops, often at its first step in the second functional, once it is predicted to gain under 4 meV more in the first or 8 meV in the second, and that gain is counted. One that runs out of steps may have up to 50 meV left. The size correction (after Kumagai and Oba) uses a static permittivity of 6.2 to 9.5 by axis.", "Where Cu has a partly filled d or f shell, its levels are less sure, since its structures and spins are r²SCAN's, and a hybrid too can misplace such a shell.", "Only its likeliest places were calculated, so a lower one may have been missed. Only the nearest neighbours are listed, so longer bonds may be left out.", "The remaining notes are on the crystal's structure and ground state.", "The gap in r²SCAN is typically 20 to 30% too narrow, by our tests."], "caution": "Some of these results are doubtful; see the notes after them.", "structure": {"cell": {"a": 3.973, "c": 15.095}, "sites": [["Sr", "3a", 0, 0, 0], ["C", "3b", 0, 0, 0.5], ["N", "6c", 0, 0, 0.4185]], "relaxed_in": "r²SCAN", "starting_structure": "a measured one from the Crystallography Open Database"}, "values": {"host_band_gap_eV": 4.38, "stable_charges": [1, -1], "transition_levels": [{"charges": "+1/-1", "above_valence_band_eV": 3.52, "below_conduction_band_eV": 0.86}]}, "ground_state": {"method": "r²SCAN", "program": "our DFT code", "energy_above_hull_meV_per_atom": 0, "magnetic_order": "none"}, "notes_on_the_results": {"notes": ["VASP then ran HSE06 on four of the defect's structures and on the perfect cell, with the atoms held. Those are the states that were stable in r²SCAN or might become so, and the hybrid hasn't tested any other charge. The valence-band top is the perfect cell's highest level, moved by r²SCAN's step from its k-point to the true top, and the gap of 4.4 eV is HSE06's by our DFT code.", "As the Fermi level rises through the gap, the defect's charge goes from +1 to −1. (+1/−1) lies 3.52 eV above the valence-band top and 0.86 eV below the conduction-band bottom. It takes more than one electron at once (negative U), and there the charge 0 lies 0.11 eV higher.", "Counting from the valence-band top, the study from r²SCAN's energies, in the same gap, has (+2/+1) at 0.04 eV; (+1/−1) at 3.40 eV.", "At a charge of +1, it has 3 N at 2.04 Å and 2 C at 2.46 Å. At a charge of −1, it has 3 C at 2.61 Å, 6 N at 2.79 to 2.98 Å and 4 Sr at 2.89 to 3.01 Å.", "HSE06 often makes so wide a gap too narrow, by a few tenths of an eV or, in the widest, by over 2 eV, so levels may lie further from one edge or both than is given, and one just inside the true gap may be missed.", "Another form of this crystal is 1 meV per atom lower, so this one may be unstable to a distortion that this supercell can't hold."]}, "run_times": {"this_property": ["Our DFT code, r²SCAN single point (4 atoms, 196 k-points): 4 s on 4 vCPUs (AMD EPYC).", "Our DFT code, HSE06 single point with band energies (4 atoms, 108 k-points, bands at 2 k-points): 7 s on 16 vCPUs (AMD EPYC).", "Our DFT code, r²SCAN single point with band energies (4 atoms, 320 k-points, bands at 4 k-points): 6 s on 4 vCPUs (AMD EPYC).", "Our DFT code, r²SCAN DFPT Γ-point phonons, permittivity and Born charges with their ground state (4 atoms, 196 k-points, further k-points of its own for the field's response): 16 s on 4 vCPUs (AMD EPYC).", "pydefect, finite-size charge corrections, 19 runs: 2 to 5 s each on 4 vCPUs, summing to 53 s.", "Its runs, timed or not, include those on the perfect crystal, and the semilocal search for the defect's structures."]}}